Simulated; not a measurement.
{"formula": "K2AgTaS4", "space_group": "Fddd", "property": "electronic permittivity and Born charges", "method": {"name": "HSE06 perturbation theory, with the ions held, on the structure from r²SCAN+rVV10", "program": "dft", "known_error": "In our tests of HSE06 on 19 crystals without moments, the electronic permittivity was typically 2% from the measured one, and at worst 35% too low."}, "notes": ["The indices and the reflectance, at normal incidence, hold well below the gap and above the vibrations, and the polarisability is by Clausius and Mossotti's relation. A single permittivity is a mean over directions, and the single index and the reflectance follow from the mean electronic permittivity. The principal indices are listed lowest first, and the birefringence is their spread.", "Tensors have x along a and y in the plane of a and b, and a Born tensor is that of the atom at its site's listed position, with a row for each direction of the field.", "The values leave out spin–orbit coupling.", "The remaining notes are on the crystal's structure and ground state.", "r²SCAN+rVV10 puts Cu's and Ag's filled d levels too high, so such a compound's gap is typically 0.6 to 1.1 eV too narrow, and can close."], "caution": "Some of these results are doubtful; see the notes after them.", "values": {"electronic_permittivity": 3.9, "refractive_index": 1.98, "principal_refractive_indices": [1.875, 1.918, 2.125], "birefringence": 0.251, "reflectance_below_the_gap": 0.108, "electronic_polarisability_Å3_per_formula_unit": 25.4, "electronic_permittivity_tensor": [[4.52, 0, 0], [0, 3.68, 0], [0, 0, 3.51]], "born_charges_e": [{"site": "K", "mean": 1.25, "tensor": [[1.16, 0.03, 0], [0.09, 1.32, 0], [0, 0, 1.27]]}, {"site": "Ag", "mean": 0.44, "tensor": [[0.4, 0, 0], [0, 0.45, 0], [0, 0, 0.48]]}, {"site": "Ta", "mean": 2.5, "tensor": [[3.67, 0, 0], [0, 2.14, 0], [0, 0, 1.7]]}, {"site": "S", "mean": -1.36, "tensor": [[-1.6, 0.78, -0.64], [0.41, -1.31, 0.69], [-0.28, 0.58, -1.18]]}]}, "structure": {"origin_choice": 2, "cell": {"a": 5.907, "b": 13.071, "c": 22.381}, "sites": [["K", "16g", 0.125, 0.125, 0.4434], ["Ag", "8a", 0.125, 0.125, 0.125], ["Ta", "8b", 0.125, 0.125, 0.625], ["S", "32h", 0.0889, 0.2704, 0.9343]], "relaxed_in": "r²SCAN+rVV10", "starting_structure": "a measured one from the Crystallography Open Database"}, "ground_state": {"method": "r²SCAN+rVV10", "program": "dft", "energy_above_hull_meV_per_atom": 0, "magnetic_order": "none"}, "notes_on_the_results": {"notes": ["The structure's stability wasn't tested in HSE06. In r²SCAN+rVV10 a vibration at Γ is imaginary, at 25i cm⁻¹."]}, "run_times": {"this_property": ["HSE06 single point (16 atoms, 12 k-points): 14 s on 16 vCPUs (AMD EPYC).", "HSE06 DFPT permittivity and Born charges with their ground state (16 atoms, 12 k-points, further k-points of its own for the field's response): 54 s on 32 vCPUs (AMD EPYC).", "Together these used 33 vCPU-minutes."]}}